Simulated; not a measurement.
{"material": "amorphous SiO₂/largely crystalline HfO₂ with an oxide layer of 50% Ga and 50% In", "family": "dipole layers between amorphous silica and largely crystalline hafnia", "design": {"dopant": "Ga", "codopant": "In", "share": 50}, "added_cations_1e14_per_cm2": {"Ga": 3.63, "In": 3.63}, "method": "Learned potentials made this structure. NEP89 quenched the two films, and PET-MAD relaxed them, and then, with every mass set to 25 u, melted the middle of the stack at 5000 K, held it at 3200 K for 4.5 ps, cooled it to 1400 K in 9 ps and then to 100 K, and relaxed it. r²SCAN at 500 eV (PAW, Γ point, dipole correction) then relaxed it for up to 12 steps, towards 0.12 eV/Å. Atoms tagged 0 stayed where the potentials put them, and those tagged 2 moved as one body. The undoped stacks' and crystalline oxides' values were calculated beforehand in the DFT code, with the same PAW files. A threshold shift is the vacuum step of a blank, which is the same stack with a layer of HfO₂, less this stack's.", "check_against_measurements": "This method missed its check: for six elements, differences between mean shifts were 0.32 V off, where 0.25 was allowed and predicting no change gives 0.44. That supports a large change's direction, and not its size. The other quantities are unchecked. No measured shift was compared for Ga. No measured shift was compared for In.", "limits": "There is no silicon channel, gate metal or fixed charge, and the layer was put at the interface by hand. The potentials have no explicit long-range electrostatics. PET-MAD's energies favour large dipoles more than r²SCAN's do, so it probably exaggerates differences between layers. The slab's free faces can set its gap. The melt's height is fixed by an assumed volume for each oxide, which the added thickness mostly repeats.", "note": "This is one small glass. Its step scatters from glass to glass by 0.6 to 1.2 V, depending on the layer, so only the mean of many is a prediction. A state's shares are as the DFT code divides it among the atoms, and another division would give other shares.", "zero_of_the_shifts": "The blank only adds HfO₂ to HfO₂, which should shift nothing, yet its vacuum step lies 0.26 ± 0.05 V from that of the stack with no layer, for an unknown cause. So the zero of these shifts is unsure by about that much, and those from the blank were mostly more negative than the measured ones. This layer's mean shift is negative from the blank and positive from the stack with no layer, so the calculation doesn't show which way it moves a threshold.", "threshold_shift_of_all_cells_V": {"mean": -0.091, "standard_error": 0.069, "cells": 128, "mean_from_the_stack_with_no_layer": 0.173}, "r2SCAN": {"vacuum_step_hafnia_less_silica_eV": -0.507, "slab_gap_eV": 2.853, "highest_filled_state_shares": {"Si": 0.01, "O": 0.96, "Hf": 0.0, "Ga": 0.0, "In": 0.03}, "lowest_empty_state_shares": {"Si": 0.05, "O": 0.57, "Hf": 0.04, "Ga": 0.03, "In": 0.31}, "threshold_shift_V": -1.272, "largest_force_left_eV_per_angstrom": 0.095, "dopants": {"Ga": {"effective_coordination_number": 4.35, "oxygen_bond_angstrom": 1.894, "share_of_its_oxygens_on_Si": 0.19, "share_of_its_oxygens_on_Hf": 0.88}, "In": {"effective_coordination_number": 4.28, "oxygen_bond_angstrom": 2.102, "share_of_its_oxygens_on_Si": 0.38, "share_of_its_oxygens_on_Hf": 0.69}}, "Si_O_Si_bridges": 42, "oxygens_on_one_Si": 12, "O_O_bonds": 0}, "structure_from_the_learned_potentials": {"cell_angstrom": [10.5, 10.5, 29.0], "elements": "Si O O Si O O O O O O O O O O Si O O O O Si O Si O Si O O O Si O O Si O Si Si O O O O O Si O O Si Si Si Si Si O O O O O O Si Si O O O Si Si Si Si O O O O O O Si Si O O O O O Hf O O Hf Hf O O O Hf Hf O Hf O Hf O O Hf O O O O O O O O O O Hf Hf O Hf O Hf Hf Hf O O Hf O O O O O O O O Hf O O O O O O Hf O O Hf O Hf Hf O Hf O Hf Hf Hf O O O O O Ga O In O In O Ga In In O O O O O O O Ga Ga", "tags": "01100000110010110111111101010010011001101110101111100110110000110000011012222112121222122211122222122121112111112111221112112121122211112221212211111111111111111111", "positions_angstrom": [[5.218, 5.362, 8.082], [9.158, 10.088, 15.398], [8.741, 6.052, 10.024], [4.324, 3.213, 6.193], [1.137, 1.319, 6.009], [6.629, 0.207, 6.212], [0.399, 10.289, 8.163], [4.559, 6.758, 7.523], [0.561, 4.567, 9.597], [1.392, 0.269, 11.87], [2.836, 3.386, 5.551], [2.194, 7.564, 6.739], [1.06, 8.8, 10.121], [7.838, 1.337, 8.329], [1.719, 3.436, 9.421], [10.239, 7.747, 16.376], [4.456, 1.588, 6.322], [8.897, 9.054, 9.804], [2.82, 7.781, 15.007], [7.478, 1.15, 12.427], [5.396, 5.29, 9.709], [4.641, 9.635, 9.517], [3.623, 10.089, 10.709], [4.81, 2.596, 12.879], [0.028, 6.51, 5.591], [8.424, 1.448, 13.706], [10.154, 7.907, 7.744], [9.082, 8.884, 16.476], [5.563, 3.87, 5.317], [4.366, 4.037, 7.616], [1.82, 1.821, 11.982], [4.326, 9.26, 6.371], [7.028, 4.199, 6.019], [9.466, 4.903, 9.208], [8.848, 9.524, 17.99], [3.38, 8.829, 8.735], [7.637, 2.713, 6.227], [6.07, 8.994, 10.088], [3.417, 1.962, 12.359], [1.472, 2.885, 6.288], [0.628, 7.383, 13.916], [7.586, 7.701, 11.919], [1.842, 8.519, 13.89], [0.607, 7.782, 6.421], [8.8, 1.192, 15.27], [0.201, 0.11, 6.542], [7.597, 8.938, 10.85], [5.895, 2.752, 9.448], [7.775, 1.96, 11.068], [8.462, 4.637, 12.502], [10.049, 2.01, 15.826], [1.792, 2.91, 7.879], [9.182, 0.542, 6.23], [4.84, 3.764, 10.164], [7.513, 2.377, 9.532], [9.522, 5.233, 7.64], [5.943, 1.434, 12.939], [1.406, 2.28, 10.482], [10.381, 8.952, 8.976], [7.81, 1.194, 6.727], [5.103, 0.162, 6.763], [3.623, 8.076, 7.31], [8.529, 3.579, 9.306], [7.627, 10.128, 11.959], [5.194, 0.178, 8.371], [0.514, 9.245, 5.707], [6.644, 5.122, 7.314], [0.252, 3.848, 5.815], [9.777, 5.136, 6.053], [2.123, 9.515, 11.165], [5.711, 6.174, 13.098], [8.309, 4.967, 5.331], [8.272, 6.264, 14.996], [5.366, 8.453, 21.858], [5.368, 5.734, 21.674], [1.87, 6.989, 23.255], [1.869, 5.735, 21.674], [6.968, 1.442, 19.133], [7.119, 8.172, 18.527], [5.364, 1.733, 23.247], [7.442, 1.509, 16.224], [3.615, 0.44, 23.612], [2.874, 6.33, 17.22], [7.116, 9.571, 22.144], [0.117, 4.326, 22.161], [1.864, 3.208, 21.865], [5.28, 0.304, 19.551], [7.113, 2.88, 23.681], [8.863, 1.733, 23.25], [8.866, 3.212, 21.868], [5.264, 6.33, 15.6], [1.429, 6.383, 15.766], [2.837, 9.279, 17.288], [7.115, 8.135, 23.677], [1.86, 0.485, 21.66], [8.87, 5.739, 21.68], [8.863, 0.486, 21.661], [1.868, 8.455, 21.857], [7.174, 9.634, 20.022], [0.114, 2.88, 23.683], [5.365, 0.482, 21.66], [0.213, 4.894, 14.9], [3.616, 4.323, 22.154], [1.84, 9.576, 19.086], [7.051, 6.883, 20.067], [5.525, 5.551, 19.487], [3.618, 8.137, 23.676], [1.731, 5.666, 19.183], [0.248, 3.035, 17.472], [3.681, 2.954, 17.62], [8.534, 6.61, 18.172], [3.643, 5.045, 19.892], [5.367, 6.987, 23.256], [5.502, 3.98, 17.902], [8.791, 4.058, 17.104], [1.982, 3.597, 18.472], [7.113, 0.439, 23.616], [3.62, 5.692, 23.628], [5.613, 9.622, 17.877], [1.057, 2.686, 13.09], [3.632, 9.665, 20.017], [3.617, 9.572, 22.14], [7.302, 4.34, 19.81], [1.495, 7.621, 19.175], [7.117, 5.692, 23.634], [10.452, 4.914, 19.946], [8.867, 8.458, 21.866], [4.122, 1.372, 16.33], [8.892, 0.4, 19.524], [5.367, 3.207, 21.862], [0.124, 5.692, 23.637], [1.863, 1.733, 23.248], [5.352, 7.082, 18.204], [7.397, 3.09, 18.128], [4.137, 7.87, 16.7], [9.36, 2.191, 18.75], [0.118, 9.573, 22.142], [0.112, 0.438, 23.617], [8.869, 6.99, 23.262], [6.598, 7.343, 14.563], [7.116, 4.326, 22.159], [0.493, 5.31, 17.339], [3.614, 2.881, 23.677], [0.121, 8.136, 23.676], [3.253, 3.838, 9.911], [5.211, 3.719, 11.73], [4.53, 5.248, 14.225], [5.346, 8.931, 15.152], [5.803, 0.221, 16.068], [1.203, 0.817, 17.941], [2.113, 0.504, 16.108], [0.041, 9.885, 20.048], [8.738, 5.743, 19.804], [9.678, 5.899, 13.389], [7.172, 5.735, 11.411], [1.567, 9.993, 14.454], [4.756, 3.426, 14.246], [2.694, 5.166, 14.5], [4.142, 1.795, 19.073], [7.556, 8.269, 16.357], [2.435, 8.476, 12.378], [1.993, 2.785, 16.082], [1.57, 3.647, 14.5], [9.199, 5.839, 16.625]]}, "structure_after_r2SCAN": {"cell_angstrom": [10.5, 10.5, 29.0], "elements": "Si O O Si O O O O O O O O O O Si O O O O Si O Si O Si O O O Si O O Si O Si Si O O O O O Si O O Si Si Si Si Si O O O O O O Si Si O O O Si Si Si Si O O O O O O Si Si O O O O O Hf O O Hf Hf O O O Hf Hf O Hf O Hf O O Hf O O O O O O O O O O Hf Hf O Hf O Hf Hf Hf O O Hf O O O O O O O O Hf O O O O O O Hf O O Hf O Hf Hf O Hf O Hf Hf Hf O O O O O Ga O In O In O Ga In In O O O O O O O Ga Ga", "tags": "01100000110010110111111101010010011001101110101111100110110000110000011012222112121222122211122222122121112111112111221112112121122211112221212211111111111111111111", "positions_angstrom": [[5.218, 5.362, 8.082], [8.988, 9.857, 15.063], [8.736, 6.106, 9.987], [4.324, 3.213, 6.193], [1.137, 1.319, 6.009], [6.629, 0.207, 6.212], [0.399, 10.289, 8.163], [4.559, 6.758, 7.523], [0.48, 4.489, 9.627], [1.333, 0.145, 11.747], [2.836, 3.386, 5.551], [2.194, 7.564, 6.739], [1.09, 8.713, 10.039], [7.838, 1.337, 8.329], [1.68, 3.414, 9.415], [10.145, 7.536, 16.027], [4.456, 1.588, 6.322], [8.902, 9.017, 9.811], [2.746, 7.577, 14.763], [7.386, 1.073, 12.336], [5.382, 5.243, 9.708], [4.659, 9.616, 9.501], [3.647, 10.104, 10.678], [4.723, 2.444, 12.847], [0.028, 6.51, 5.591], [8.379, 1.412, 13.547], [10.154, 7.907, 7.744], [8.962, 8.634, 16.134], [5.563, 3.87, 5.317], [4.366, 4.037, 7.616], [1.739, 1.693, 11.901], [4.326, 9.26, 6.371], [7.028, 4.199, 6.019], [9.418, 4.902, 9.207], [8.724, 9.258, 17.642], [3.38, 8.829, 8.735], [7.637, 2.713, 6.227], [6.067, 8.915, 10.029], [3.295, 1.827, 12.415], [1.472, 2.885, 6.288], [0.599, 7.168, 13.577], [7.498, 7.618, 11.908], [1.78, 8.316, 13.66], [0.607, 7.782, 6.421], [8.727, 0.98, 15.068], [0.201, 0.11, 6.542], [7.577, 8.859, 10.821], [5.824, 2.735, 9.34], [7.643, 1.898, 10.992], [8.427, 4.459, 12.185], [10.016, 1.702, 15.648], [1.792, 2.91, 7.879], [9.182, 0.542, 6.23], [4.764, 3.707, 10.109], [7.435, 2.385, 9.487], [9.522, 5.233, 7.64], [5.849, 1.268, 12.888], [1.458, 2.166, 10.377], [10.381, 8.952, 8.976], [7.81, 1.194, 6.727], [5.103, 0.162, 6.763], [3.623, 8.076, 7.31], [8.393, 3.638, 9.283], [7.58, 10.051, 11.905], [5.194, 0.178, 8.371], [0.514, 9.245, 5.707], [6.644, 5.122, 7.314], [0.252, 3.848, 5.815], [9.777, 5.136, 6.053], [2.156, 9.443, 11.065], [5.57, 5.987, 12.814], [8.309, 4.967, 5.331], [8.172, 6.065, 14.641], [5.218, 8.134, 21.5], [5.22, 5.415, 21.315], [1.722, 6.669, 22.897], [1.721, 5.416, 21.315], [6.806, 1.135, 18.768], [7.007, 7.867, 18.174], [5.216, 1.414, 22.889], [7.357, 1.288, 15.996], [3.466, 0.121, 23.253], [2.792, 6.133, 16.957], [6.967, 9.252, 21.786], [-0.031, 4.007, 21.803], [1.716, 2.889, 21.507], [5.13, 0.004, 19.199], [6.965, 2.561, 23.323], [8.715, 1.414, 22.891], [8.718, 2.892, 21.51], [5.185, 6.22, 15.299], [1.327, 6.211, 15.542], [2.666, 9.058, 16.998], [6.967, 7.816, 23.319], [1.712, 0.166, 21.302], [8.722, 5.42, 21.322], [8.715, 0.167, 21.302], [1.72, 8.136, 21.499], [7.022, 9.326, 19.663], [-0.034, 2.561, 23.324], [5.216, 0.163, 21.301], [0.054, 4.747, 14.662], [3.468, 4.004, 21.796], [1.688, 9.324, 18.795], [6.964, 6.585, 19.716], [5.407, 5.265, 19.14], [3.47, 7.818, 23.318], [1.611, 5.42, 18.887], [0.143, 2.76, 17.312], [3.57, 2.718, 17.359], [8.406, 6.303, 17.782], [3.529, 4.763, 19.539], [5.219, 6.668, 22.898], [5.396, 3.714, 17.585], [8.706, 3.761, 16.798], [1.872, 3.342, 18.241], [6.965, 0.119, 23.258], [3.472, 5.372, 23.27], [5.452, 9.321, 17.499], [0.865, 2.55, 12.916], [3.505, 9.344, 19.67], [3.469, 9.252, 21.782], [7.174, 4.044, 19.481], [1.331, 7.368, 18.854], [6.969, 5.373, 23.276], [10.304, 4.587, 19.576], [8.719, 8.139, 21.508], [4.001, 1.138, 16.063], [8.726, 0.101, 19.194], [5.219, 2.888, 21.504], [-0.024, 5.373, 23.279], [1.715, 1.414, 22.89], [5.241, 6.815, 17.898], [7.283, 2.792, 17.794], [4.055, 7.697, 16.428], [9.191, 1.917, 18.501], [-0.03, 9.254, 21.784], [-0.036, 0.119, 23.259], [8.721, 6.671, 22.904], [6.523, 7.219, 14.209], [6.968, 4.006, 21.801], [0.411, 5.08, 17.06], [3.466, 2.562, 23.319], [-0.027, 7.817, 23.318], [3.184, 3.903, 9.888], [5.108, 3.513, 11.656], [4.414, 5.101, 14.028], [5.267, 8.78, 14.771], [5.692, 0.029, 15.739], [1.077, 0.62, 17.712], [1.962, 0.314, 15.859], [-0.129, 9.582, 19.707], [8.606, 5.442, 19.434], [9.621, 5.747, 13.084], [7.077, 5.643, 11.27], [1.413, 9.76, 14.237], [4.755, 3.302, 14.191], [2.574, 4.962, 14.261], [4.008, 1.524, 18.794], [7.437, 8.02, 16.013], [2.504, 8.357, 12.206], [1.891, 2.588, 15.861], [1.411, 3.482, 14.331], [9.101, 5.51, 16.241]]}, "run_times": ["melt and quench of 2 cells with the learned potential PET-MAD, 64 runs (164 atoms): 2,065 to 4,685 s each on 4 vCPUs (AMD EPYC, Intel Xeon).", "r²SCAN relaxation, 128 runs (164 atoms): 97 to 764 s each on 16 vCPUs (AMD EPYC, Intel Xeon).", "HSE06 single point, 4 runs (164 atoms): 404 to 773 s each on 16 vCPUs (AMD EPYC, Intel Xeon)."]}